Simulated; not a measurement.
{"formula": "Sr", "space_group": "Fm-3m", "property": "sound speeds, the Debye temperature, and rough estimates of the thermal conductivity", "method": {"name": "Christoffel's equation for sound, starting from the crystal as relaxed in MS2", "program": "VASP 6.6.1", "run_in": "MS2", "by_quantity": ["Debye temperature, longitudinal speed of sound, transverse speed of sound: MS2, from the elastic constants"], "in_general": "The elastic constants, from strained cells in the ground state's own method, give the speeds and the Debye temperature. Cahill's model gives the conductivity of a glass, and Slack's formula a rough one for the crystal, with no scattering calculated and the anharmonicity guessed from Poisson's ratio. In our test on 51 measured crystals, with r²SCAN's elastic constants, Slack's was typically off by a factor of 2.6, either way. The ground state's own program gives the stresses. Our own scripts fit the elastic constants to them, and apply the published formulas."}, "values": {"longitudinal_sound_speed_of_a_polycrystal_in_km/s": 2.8, "shear_sound_speed_of_a_polycrystal_in_km/s": 1.56, "Debye_mean_of_the_sound_speeds_in_km/s": 1.67, "highest_sound_speed_in_any_direction_in_km/s": 3.2, "lowest_sound_speed_in_any_direction_in_km/s": 1.02, "acoustic_impedance_of_a_polycrystal_in_MRayl": 7.5, "Debye_temperature_from_the_elastic_constants_in_K": 131, "least_lattice_thermal_conductivity_at_300_K_by_Cahill's_model_in_W/(m_K)": 0.23, "lattice_thermal_conductivity_at_300_K_by_Slack's_formula_in_W/(m_K)": null}, "structure": {"cell": {"a": 6.008}, "sites": [["Sr", "4a", 0, 0, 0]], "relaxed_in": "MS2", "starting_structure": "a measured one from the Crystallography Open Database"}, "notes_on_the_results": {"notes": ["Sound, from the elastic constants by VASP's MS2: in a polycrystal 2.80 km/s lengthwise and 1.56 in shear, from a bulk modulus of 12.4 GPa, a shear modulus of 6.5 GPa and a density of 2.68 g/cm³. Its acoustic impedance is 7.5 MRayl.", "The three waves' speeds in km/s are 2.45, 2.06 and 2.06 along a. Over all directions they range from 1.02 to 3.20.", "Debye temperature: 131 K, from a mean speed of 1.67 km/s, which is over the single crystal's directions and weights the slowest waves most.", "Cahill's model gives 0.23 W/(m K) at 300 K for the conductivity that its lattice would have as a glass, which is roughly the least that it could have.", "In MS2 it is a metal, whose electrons carry and scatter heat, so Slack's estimate is left out."]}, "run_times": {"this_calculation": ["The learned potential PET-OMat, finite-difference Hessian to precondition DFT's relaxation, 2 runs (1 atom): 1 s each on 4 vCPUs (AMD EPYC).", "VASP, MS2 relaxation in a fixed cell for the elastic constants, 2 runs (1 atom, 19×19×19 k-mesh, 1 step): 3.5 to 3.8 min each on 16 vCPUs.", "Together these used 1.9 vCPU-hours."]}}